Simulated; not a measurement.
{"defect": "C in place of O", "place": "9.9 Å from the electrode's outer plane at interface 1, in the monoclinic HfO₂", "stack": "monoclinic HfO₂(010) between TiN(001) electrodes with 3.7 more O per nm²", "series": ["C in place of O, in a stack of monoclinic HfO₂(010) between TiN(001) electrodes with 3.7 more O per nm², by its depth", "Impurities in place of O in the middle of the oxide, in a stack of monoclinic HfO₂(010) between TiN(001) electrodes with 3.7 more O per nm², by the element", "C in place of O in the middle of the oxide, for monoclinic HfO₂ between electrodes, by the electrode"], "model": "The clean cell has 296 atoms and an area of 107 Å², with sides of 10.6 and 10.7 Å. It repeats the electrode and the oxide with no vacuum, so it's a shorted capacitor with two interfaces, whose outer planes of metal are 21.8 Å apart. The electrode is 5 atomic planes of rock-salt TiN(001). It's strained by +2.5% and −3.0% in the plane, to fit the oxide, which has r²SCAN's lattice. The oxide has 4 O atoms beyond its formula for each interface. From interface 1 to 2, its planes of 8 cations have 12, 16, 16, 16, 16, 16, 16 and 12 O atoms before, between and after them. The learned potential PET-MAD annealed its faces from 2200 K, with springs that kept the electrode whole and the layers from mixing. r²SCAN took the lowest of 3 such stacks, tried 14 local disturbances on it (none of the last round lowered it by over 0.06 eV), and relaxed its atoms and period. It is one model, and a real interface has many structures. ", "method": "Plane-wave PAW DFT, with waves that fade out about a cutoff of 510 eV and end at 561, a shifted 2×2×1 k-mesh and 0.2 eV of Gaussian smearing, extrapolated to none. The meta-GGA r²SCAN and the screened hybrid HSE06 each relaxed all the atoms, and the meta-GGA LAK is a single point on r²SCAN's structures. Each functional's last run had a search for lower electronic states, and a free spin unless a note says otherwise. A hybrid gives the oxide the widest gap of these, and is the least suited to the metal. The learned potential PET-MAD relaxed 27 starts at this site. r²SCAN relaxed 4 of the resulting forms, and then the lowest with its ions moved as for a higher and a lower charge. HSE06 began from r²SCAN's lowest, from any near rival of another charge, and with those moves if a level lay near the Fermi level. Before r²SCAN's lowest form was chosen, another learned potential relaxed 64 distortions of the best so far, and r²SCAN relaxed 3 of the new forms that it gave. The lattice is the clean stack's. Every formation energy includes r²SCAN's step to a 4×4×1 mesh, which is −0.00 eV. The oxide's band edges are its bulk's in the same functional, lined up by the potential at its inner atoms. The cell is neutral, so any charge on the defect comes from the electrodes, whose Fermi level sets it. Every value is for this cell's 9.4 × 10¹³ defects per cm², with no correction to a lone defect. Inside the oxide that density favours smaller charges, lowers a positive defect's levels and raises a negative one's. No value has vibrations or temperature.", "known_errors": "Against 10 measured barriers for electrons, in stacks with stoichiometric interfaces, HSE06 was 1.34 eV off on average (42% of their size), mostly too low. That failed our check, as it did no better between like cases than predicting no change. Against 8 measured barriers for electrons, in stacks with oxidised interfaces, HSE06 was 0.80 eV off on average (25% of their size), mostly too low. That failed our check, as it did no better between like cases than predicting no change. A defect's shift of the barrier had the measured sign in 9 of 9 cases in HSE06, as a median over sites, though 7 of those medians were under 0.1 eV. No formation energy or size of a shift was checked. Where this model's barriers differ from a real gate's, a defect inside the oxide can take another charge there, and its energy differs by about its charge times that. In r²SCAN, doubling the cell's area (at one k-point) lowered the formation energies of charged defects inside the oxide by 0.07 to 0.21 eV in HfO₂ (four cases, averaging 3.5% of their mean size) and by 0.4 to 0.5 eV in SiO₂ (three, 23%). It moved two in amorphous Al₂O₃ by −0.1 and +0.7 eV, the second of which had rebuilt the small cell's glass, and two at an interface by up to 0.06 eV. A harder search, from other random starts, agreed within 0.02 eV in 22 of 23 sampled cases, and lowered one O vacancy in a glass by 1.4 eV (23%). Both used only PET-MAD. Further starts from another learned potential lowered 5 of 50 cases by over 0.1 eV, by a median of 0.4 eV (19%) and up to 4.8, and the method says whether this case had those. No search annealed, so a lower form can still be missed, above all in a glass.", "notes": ["In HSE06 charge −2 is only 0.03 eV higher, and may well be the lower for a lone defect."], "conventions": "A formation energy exchanges atoms with graphite and O₂ molecules. A solid element has its r²SCAN structure and no spin. Edges and peaks count from the Fermi level, and the near atoms' places from the defect, with z rising through the oxide from interface 1 to 2. The barrier runs from the Fermi level to the oxide's conduction edge, and HSE06's is for its own relaxed stack. The bands' shift fades towards a far electrode because the two are shorted. A peak is one in the density of Kohn–Sham states on the oxide's atoms near the defect, between −5 and +2.8 eV, and isn't a charge transition level. An orbital of both spins that lay wholly on those atoms would count as two states. The defect's charge state counts from the clean site, and is inferred from the count of electrons, the spin and the electrode's gain of Bader electrons, where those agree. Other charge states are given if they were found within 0.7 eV in r²SCAN, or 0.35 in HSE06. The electrode's gain is a tenth to four fifths of the charge, since the oxide's polarisation offsets part of it, and its outer layer can take part.", "the_site_in_the_clean_stack_in_r²SCAN": [{"atom": "O198", "bonds_angstrom": ["Hf 2.03", "Hf 2.06", "Hf 2.13"], "bader_charge": -1.34}], "formation_energy_eV": {"HSE06": 8.86, "LAK": 9.1, "r²SCAN": 9.0}, "inferred_charge_state": {"HSE06": "−1", "LAK": "−1", "r²SCAN": "−1"}, "other_charge_states_found_eV_higher": {"HSE06": {"−2": 0.03}, "LAK": {"0": 0.43}, "r²SCAN": {"0": 0.38}}, "electron_barrier_of_the_clean_interface_eV": {"HSE06": 1.87, "LAK": 1.81, "r²SCAN": 1.71}, "agreement_of_the_functionals": {"formation_energy": "the same sign in all, with a spread of 0.24 eV, or 3% of its mean size"}, "relaxed_structure": {"HSE06": {"bonds_angstrom": {"C297": {"Hf182": 2.07, "Hf206": 2.09, "Hf202": 2.16}}, "largest_move_of_a_host_atom_angstrom": {"within 5 Å": 0.18, "beyond": 0.07}, "near_atoms_angstrom": {"C297": [0.0, 0.0, 0.0], "Hf182": [0.92, -1.16, -1.45], "Hf206": [-0.02, 1.7, 1.22], "Hf202": [-1.72, -1.07, 0.73], "O192": [-0.52, -2.6, -0.38], "O210": [-1.77, 0.62, 1.94], "O185": [-2.7, -0.04, -0.72], "O186": [2.7, -0.13, -0.81], "O222": [0.94, 0.62, 2.67], "O194": [1.29, 2.59, -0.27], "O174": [1.02, 0.53, -2.69], "O190": [-1.38, 2.57, -0.35], "O218": [-0.39, -2.0, 2.3], "O195": [2.13, -2.54, -0.32], "O170": [-0.36, -1.99, -2.96], "Hf177": [-2.61, 1.66, -1.83], "Hf178": [2.65, 1.61, -1.84]}}, "r²SCAN": {"bonds_angstrom": {"C297": {"Hf182": 2.06, "Hf206": 2.09, "Hf202": 2.16}}, "largest_move_of_a_host_atom_angstrom": {"within 5 Å": 0.17, "beyond": 0.07}}}, "other_minima_without_the_electronic_search": {"HSE06": [{"eV_higher": 0.03, "bonded_to": "three Hf"}, {"eV_higher": 0.4, "bonded_to": "three Hf and one O"}], "r²SCAN": [{"eV_higher": 0.38, "bonded_to": "three Hf and one O"}, {"eV_higher": 0.69, "bonded_to": "two Hf and one O"}, {"eV_higher": 0.82, "bonded_to": "three Hf and one O"}]}, "electrons": {"HSE06": {"oxide_edges_nearest_the_defect_in_the_clean_stack_eV": {"valence": -3.81, "conduction": 1.87}, "those_edges_as_the_layer_of_defects_shifts_them_eV": {"valence": -3.47, "conduction": 2.22}, "peaks_that_it_adds_in_that_gap": [{"eV": -1.83, "state": "filled", "states_on_the_near_atoms": 2.9, "mostly_on": ["C297"]}, {"eV": 0.75, "state": "empty", "states_on_the_near_atoms": 0.9, "mostly_on": ["C297", "Hf182"]}], "bader_electrons_gained_by_the_electrode": -0.43, "bader_charges": {"C297": -1.5, "Hf182": 2.6, "Hf206": 2.62, "Hf202": 2.64}, "their_changes_from_the_clean_stack": {"Hf182": -0.17, "Hf206": -0.15, "Hf202": -0.13}, "spin_on_the_near_atoms_muB": 0.94, "shift_of_the_oxide's_bands_eV_by_distance_from_that_interface": {"4 Å": 0.14, "7 Å": 0.29, "11 Å": 0.34, "15 Å": 0.24, "18 Å": 0.11}}, "LAK": {"oxide_edges_nearest_the_defect_in_the_clean_stack_eV": {"valence": -2.99, "conduction": 1.81}, "those_edges_as_the_layer_of_defects_shifts_them_eV": {"valence": -2.68, "conduction": 2.13}, "peaks_that_it_adds_in_that_gap": [{"eV": -1.19, "state": "filled", "states_on_the_near_atoms": 3.6, "mostly_on": ["C297"]}, {"eV": 0.7, "state": "empty", "states_on_the_near_atoms": 0.9, "mostly_on": ["C297", "Hf182"]}], "bader_electrons_gained_by_the_electrode": -0.45, "bader_charges": {"C297": -1.54, "Hf182": 2.61, "Hf206": 2.64, "Hf202": 2.66}, "their_changes_from_the_clean_stack": {"Hf182": -0.17, "Hf206": -0.14, "Hf202": -0.12}, "spin_on_the_near_atoms_muB": 0.94, "shift_of_the_oxide's_bands_eV_by_distance_from_that_interface": {"4 Å": 0.1, "7 Å": 0.26, "11 Å": 0.31, "15 Å": 0.2, "18 Å": 0.07}}, "r²SCAN": {"oxide_edges_nearest_the_defect_in_the_clean_stack_eV": {"valence": -2.87, "conduction": 1.71}, "those_edges_as_the_layer_of_defects_shifts_them_eV": {"valence": -2.58, "conduction": 2.01}, "peaks_that_it_adds_in_that_gap": [{"eV": -1.2, "state": "filled", "states_on_the_near_atoms": 2.7, "mostly_on": ["C297", "Hf182"]}, {"eV": -0.64, "state": "filled", "states_on_the_near_atoms": 1.8, "mostly_on": ["C297", "Hf202"]}, {"eV": 0.53, "state": "empty", "states_on_the_near_atoms": 0.9, "mostly_on": ["C297", "Hf182"]}], "bader_electrons_gained_by_the_electrode": -0.42, "bader_charges": {"C297": -1.48, "Hf182": 2.55, "Hf206": 2.58, "Hf202": 2.6}, "their_changes_from_the_clean_stack": {"Hf182": -0.17, "Hf206": -0.15, "Hf202": -0.13}, "spin_on_the_near_atoms_muB": 0.94, "shift_of_the_oxide's_bands_eV_by_distance_from_that_interface": {"4 Å": 0.1, "7 Å": 0.25, "11 Å": 0.29, "15 Å": 0.2, "18 Å": 0.07}}}, "run_times": ["search of the defect's forms with the learned potential PET-MAD (296 atoms): 272 s on 16 vCPUs (Intel Xeon).", "relaxation with r²SCAN (296 atoms): 136 s on 16 vCPUs (AMD EPYC).", "single point with r²SCAN, 2 runs (296 atoms): 256 to 672 s each on 32 vCPUs (AMD EPYC).", "relaxation with r²SCAN, 6 runs (296 atoms): 685 to 3,266 s each on 32 vCPUs (AMD EPYC, AMD EPYC 9755, Intel Xeon).", "relaxations with a learned potential, and not DFT (296 atoms): 13 s on one shared H100.", "relaxation with r²SCAN, 3 runs (296 atoms): 41 to 51 s each on one H100.", "single point with r²SCAN, 3 runs (296 atoms): 47 to 55 s each on one H100.", "single point with HSE06, 3 runs (296 atoms): 221 to 251 s each on one H100.", "relaxation with HSE06, 5 runs (296 atoms): 43 to 193 s each on one H100.", "single point with HSE06 (296 atoms): 195 s on one H200.", "run in the DFT code that needed a larger machine, 2 runs (296 atoms): 1,679 to 3,093 s each on 60 vCPUs (AMD EPYC, Intel Xeon).", "single point with LAK (296 atoms): 731 s on 32 vCPUs (AMD EPYC).", "single point with LAK, 2 runs (296 atoms): 47 to 58 s each on one H100."]}